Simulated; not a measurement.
{"formula": "Ca10AlTi8TaSi10O50", "space_group": "P-1", "property": "spin–orbit splittings at the band edges", "method": {"name": "r²SCAN with spin–orbit coupling", "program": "dft", "known_error": "In our tests on 11 semiconductors with no atom heavier than tellurium, r²SCAN's split-off energies were typically 5% under the measured ones (in Carrier and Wei, arXiv:cond-mat/0403409), while its gaps are usually too narrow, and its spin splittings have had only one test against measurement (Sakano et al., arXiv:1205.3005)."}, "notes": ["The bands, and so the gap, were made self-consistent with spin–orbit coupling, with no atom moved.", "The crystal has an inversion, which with time reversal keeps every level twofold, so no band's spins are split.", "But for a few atoms, the crystal's cell is nearly 5 copies of a smaller one. The smaller cell's bands and phonon branches are folded into this one's zone, so a gap may be direct, or a state or mode lie at Γ, only by that folding.", "Coordinates of k are in the reciprocal axes of the conventional cell.", "The remaining notes are on the crystal's structure and ground state.", "In a wide-gap oxide of Ti, V, Nb, Ta, Mo or W, the gap in r²SCAN is typically 0 to 15% below the measured edge of absorption, by our tests."], "structure": {"cell": {"a": 6.573, "b": 7.039, "c": 21.96, "alpha": 86.77, "beta": 81.6, "gamma": 66.21}, "sites": [["Ca", "2i", 0.0638, 0.2309, 0.8685], ["Ca", "2i", 0.1376, 0.7539, 0.732], ["Ca", "2i", 0.2658, 0.25, 0.4681], ["Ca", "2i", 0.3325, 0.7454, 0.3318], ["Ca", "2i", 0.4754, 0.2307, 0.068], ["Al", "1a", 0, 0, 0], ["Ti", "2i", 0.2009, 0.0015, 0.6], ["Ti", "2i", 0.2006, 0.5015, 0.6002], ["Ti", "2i", 0.398, 0.4944, 0.1988], ["Ti", "2i", 0.398, 0.9939, 0.2006], ["Ta", "1c", 0, 0.5, 0], ["Si", "2i", 0.0672, 0.7547, 0.8727], ["Si", "2i", 0.1381, 0.2515, 0.7278], ["Si", "2i", 0.2636, 0.7497, 0.4724], ["Si", "2i", 0.3342, 0.2483, 0.3274], ["Si", "2i", 0.455, 0.7544, 0.072], ["O", "2i", 0.0131, 0.2442, 0.9725], ["O", "2i", 0.0546, 0.3834, 0.0857], ["O", "2i", 0.0571, 0.1193, 0.6849], ["O", "2i", 0.0698, 0.592, 0.2248], ["O", "2i", 0.0962, 0.0832, 0.1732], ["O", "2i", 0.1011, 0.9091, 0.4258], ["O", "2i", 0.1265, 0.4091, 0.3741], ["O", "2i", 0.1446, 0.883, 0.9171], ["O", "2i", 0.1412, 0.6173, 0.5151], ["O", "2i", 0.1876, 0.7512, 0.6282], ["O", "2i", 0.2153, 0.2507, 0.572], ["O", "2i", 0.2594, 0.3855, 0.6855], ["O", "2i", 0.2527, 0.1154, 0.2849], ["O", "2i", 0.2746, 0.5964, 0.8257], ["O", "2i", 0.294, 0.9146, 0.0265], ["O", "2i", 0.3017, 0.0877, 0.7735], ["O", "2i", 0.3327, 0.4049, 0.975], ["O", "2i", 0.3439, 0.8834, 0.5149], ["O", "2i", 0.3419, 0.6144, 0.1145], ["O", "2i", 0.3863, 0.7471, 0.2279], ["O", "2i", 0.4089, 0.2479, 0.1716], ["O", "2i", 0.4555, 0.3815, 0.2847], ["O", "2i", 0.4563, 0.1196, 0.8849], ["O", "2i", 0.4717, 0.5888, 0.4259], ["O", "2i", 0.4973, 0.0887, 0.3738]], "relaxed_in": "r²SCAN", "starting_structure": "a calculated one from the Materials Project"}, "values": {"r²SCAN_gap_without_the_coupling_eV": 3.33, "r²SCAN_gap_with_the_coupling_eV": 3.33, "valence_top_at": "near k = (0.5, 0.5, 0.33)", "conduction_bottom_at": "Γ", "valence_spin_splitting_meV": 0, "valence_spin_splitting_coefficient_α_eV_Å": 0, "conduction_spin_splitting_meV": 0, "conduction_spin_splitting_coefficient_α_eV_Å": 0}, "ground_state": {"method": "r²SCAN", "program": "dft", "energy_above_hull_meV_per_atom": 1, "magnetic_order": "none"}, "notes_on_the_results": {"notes": ["Without the coupling, neither edge is a threefold level that lies clear of the other bands, so no split-off energy is given."]}, "run_times": {"this_property": ["r²SCAN+SOC single point with band energies (80 atoms, 12 k-points, with a search for the band edges over many further k-points): 83 s on 16 vCPUs (AMD EPYC)."]}}